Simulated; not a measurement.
{"formula": "Na2IrTeO6", "space_group": "R3", "property": "effective masses", "method": {"name": "r²SCAN without spin–orbit coupling or phonons, as the bare bands' conductivity masses, averaged over each edge's carriers at 300 K", "program": "The DFT code and BoltzTraP2 26.3.1"}, "notes": ["A carrier's mass is the harmonic mean over directions.", "The distance to the next band is the least at one k-point, among the states within 0.1 eV of the edge.", "The masses are averaged over magnetic domains.", "A density-of-states mass is that of one band with both spins which would hold as many carriers.", "Spin–orbit coupling on its heavy atoms can change the masses markedly.", "The moments are held in their order, which a real crystal may have lost at 300 K. Another order, even of nearly the same energy, can halve or double a heavy mass.", "Values are capped at 50 mₑ. A heavier mass is only rough, and the interpolation's noise can make it far too light.", "The remaining notes are on the crystal's structure and ground state.", "The magnetic orders were compared without spin–orbit coupling, which is strong on Ir, and can change which is lowest.", "r²SCAN can choose the wrong magnetic order, or give one to a crystal that really has none."], "caution": "Some of these results are doubtful; see the notes after them.", "values": {"electron_mass_mₑ": 11, "electron_masses_by_direction_mₑ": {"in the ab plane": 7.4, "along c": "over 50"}, "electron_density_of_states_mass_mₑ": 10, "effective_density_of_conduction_states_at_300_K_per_cm3": 8.5e+20, "distance_to_the_next_conduction_band_of_its_spin_eV": 0.01, "distance_to_the_conduction_bottom_of_the_other_spin_eV": 1.61, "hole_mass_mₑ": 8.6, "hole_masses_by_direction_mₑ": {"in the ab plane": 6.3, "along c": 36}, "hole_density_of_states_mass_mₑ": 9.9, "effective_density_of_valence_states_at_300_K_per_cm3": 7.8e+20, "distance_to_the_next_valence_band_of_its_spin_eV": 0.01, "distance_to_the_valence_top_of_the_other_spin_eV": 0.2}, "structure": {"cell": {"a": 5.28, "c": 15.754}, "sites": [["Na", "3a", 0, 0, 0], ["Na", "3a", 0, 0, 0.2809], ["Ir", "3a", 0, 0, 0.4754], ["Te", "3a", 0, 0, 0.8018], ["O", "9b", 0.0004, 0.3777, 0.0693], ["O", "9b", 0.0509, 0.7029, 0.5414]], "relaxed_in": "r²SCAN", "starting_structure": "a calculated one, made by putting other elements into a structure from the Materials Project or the Crystallography Open Database and relaxing it with the learned potential PET-OMat"}, "ground_state": {"method": "r²SCAN", "program": "dft", "energy_above_hull_meV_per_atom": 23, "magnetic_order": "ferromagnetic", "kind_of_order_is_decided_in_this_method": false}, "notes_on_the_results": {"notes": ["Electrons: 7.40 mₑ in the ab plane and 150 along c, with a harmonic mean of 10.8. Their density-of-states mass, that of one band with both spins which would hold as many carriers as all their valleys do, is 10.4 mₑ. At the edge's own wavevector, the next band of its spin lies 0.19 eV higher. Among the states within 0.1 eV of the edge, that vertical distance falls to about 0.01 eV. The other spin's edge lies about 1.61 eV higher.", "The gap of these bands, 0.53 eV, is well under HSE06's, 1.82, but HSE06 can overstate the gaps of such compounds, so either may be the nearer.", "The real crystal may be a metal, without these band edges.", "The magnetic cell is twice as large as the crystal's primitive cell. That folds the bands, so the next band can be the same one, brought from another wavevector.", "The remaining notes are on the crystal's structure and ground state.", "The magnetic order is undecided, since an order that lay near or below parallel spins in rougher runs has no final run on this structure.", "A distortion to a lower symmetry strains the crystal by up to 0.6% and shifts atoms by up to 0.06 Å, which is averaged out in the structure that is given.", "Without a U, the gap in r²SCAN of a compound with moments on an open d shell can be several times too narrow."], "on_the_method": {"known_error": "We have no test on magnets or on bands as narrow as its electrons' and holes', whose masses depend strongly on the functional, and whose real carriers often hop as small polarons."}}, "run_times": {"this_property": ["r²SCAN single point with band energies, 6 runs (20 atoms, 144 k-points, spin-polarised): from 47 s (bands at 1 k-point) to 77 s (bands at 320 k-points) on 16 vCPUs, summing to 6.3 min.", "BoltzTraP2, band interpolation and Boltzmann transport (20 atoms, 10 bands, 436 irreducible k-points): 10 s on 4 vCPUs (AMD EPYC).", "Together these used 1.7 vCPU-hours."]}}